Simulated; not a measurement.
{"material": "Ni(001) on MgTiO₃(10−14) (ilmenite structure)", "family": "metal films on oxides and halides", "design": {"metal": "Ni(001)", "substrate": "MgTiO3(10-14)"}, "interface": "Ni(001) on MgTiO₃(10−14) (ilmenite structure)", "metal_structure": "fcc", "model": "A clean film on a clean face, at 0 K. It is strained to a common cell with at least six of its atoms to a layer, and never to a smaller one or a multiple of that, even where the two lattices match, so it usually meets the face at many different sites. The work of adhesion is the work to part them, or twice the metal's surface energy if that is less. The contact angle follows from it by the Young–Dupré equation.", "method": "r²SCAN+rVV10 with PAW at 450 eV, in the DFT code. The learned potential PET-MAD searched for the face's reconstruction and the film's placing, and DFT relaxed the lowest that it found, with the ceramic's lower half held and the film's outer layers rigid. There is no dipole correction. Each material's crystal and surface energy, and an insulator's band edges, were calculated once beforehand, and aren't among this design's timed runs.", "check_against_measurements": {"summary": "The work of adhesion was compared with published wetting, mostly read at second hand (Harding 1970, Ogino 1973, Li 1992, Gladkikh 2015, and others). Nearly all is of liquid drops, whose works were divided by 0.78, the median ratio of the liquids' measured tensions to the calculated surface energies. On 46 pairs, changes were 0.73 J/m² off, against 0.84 for predicting none, but changes of substrate alone were no better than predicting none, and Fe, Co and Ni on silica came out about 1 J/m² too low. So the least change is supported only for a change of metal. A single contact angle, fitted to all pairs, does better, at 0.60. Pairs that reacted in the laboratory were left out, though some are allowed here, such as Ti on MgO. The angle was not scored, and the height and the barrier are unchecked. Three pairs that were found later, on Y₂O₃ and BaTiO₃, were missed by 0.4 to 0.6 J/m², and leave those figures nearly as they are. Only 16 of the listed crystals were compared, so the rest are unchecked, as are films of Sb, Bi and compounds.", "properties": {"work of adhesion": {"bar": "missed, with an error in a change of 0.73 J/m² where at most 0.45 was allowed, and 73% of signs right where 80% were needed", "least_change_taken_as_resolved": "0.8 J/m²"}}, "failed": {"a work of adhesion's change between two substrates": "an error in a change of 0.68 J/m², against a bar of 0.45 and 0.60 for predicting no change"}}, "warnings": ["The pair was screened for reactions by a potential with no spin, which can miss this metal's.", "There is no Hubbard U, and no spin unless the metal is a magnet, so electrons that pass to the oxide's cations are poorly described."], "work_of_adhesion_J_per_m2": 1.61, "work_to_part_J_per_m2": 1.61, "work_to_part_before_sides_relax_J_per_m2": 2.07, "work_to_part_by_PET_MAD_J_per_m2": 1.15, "contact_angle_degrees": 117, "metal_surface_energy_J_per_m2": 2.91, "ceramic_surface_energy_mean_of_both_faces_J_per_m2": 1.35, "first_layer_above_highest_ceramic_atom_angstrom": 1.39, "first_layer_to_nearest_ceramic_atom": {"Ni–O": {"least_angstrom": 1.88, "mean_angstrom": 2.31}, "Ni–Mg": {"least_angstrom": 2.82, "mean_angstrom": 3.22}, "Ni–Ti": {"least_angstrom": 2.74, "mean_angstrom": 3.16}}, "in_the_top_angstrom_of_a_cell_of_the_bare_face": "3 O and 1 Ti", "area_angstrom2": 37.5, "film_principal_strains": [0.0288, 0.0102], "angle_as_laid_between_film_shortest_in_plane_bond_and_face_shortest_repeat_degrees": 0.0, "k_mesh": [5, 4, 1], "electron_barrier_with_HSE06_edges_eV": 1.21, "ceramic_HSE06_gap_on_its_mesh_eV": 5.34, "barrier_range_over_the_middle_atoms_eV": 0.17, "barrier_definition": "The bulk's HSE06 conduction edge, lined up on the electrostatic potential at the slab's middle atoms, less the slab's r²SCAN+rVV10 Fermi level. The range is the span of those atoms' line-ups. That span is between single sites of a thin, relaxed slab, and isn't the mean's error. In 173 test designs the innermost atoms alone moved the mean by at most about 0.25 eV.", "bulk_HSE06_and_r2SCAN_edges_seconds_on_16_CPUs": 20, "crystals": ["MgTiO₃ is indexed in R-3, with a = 5.043 Å, c = 13.833 Å, as DFT relaxed it. It started from the Crystallography Open Database's entry 9003758, which PET-MAD relaxed first."], "structure_relaxed_by_PET_MAD": {"cell_angstrom": [[2.833, 4.172, 0.0], [-6.145, 4.172, 0.0], [0.0, 0.0, 27.975]], "elements": ["O", "O", "O", "Mg", "Ti", "Ti", "Mg", "O", "O", "O", "O", "O", "O", "Mg", "Ti", "Ti", "Mg", "O", "O", "O", "O", "O", "O", "Mg", "Ti", "Ti", "Mg", "O", "O", "O", "O", "O", "O", "Mg", "Ti", "Ti", "Mg", "O", "O", "O", "Ni", "Ni", "Ni", "Ni", "Ni", "Ni", "Ni", "Ni", "Ni", "Ni", "Ni", "Ni", "Ni", "Ni", "Ni", "Ni", "Ni", "Ni", "Ni", "Ni", "Ni", "Ni", "Ni", "Ni"], "positions_angstrom": [[-0.934, 2.451, 5.5], [-3.63, 3.218, 6.184], [1.459, 4.124, 6.15], [-5.586, 3.898, 6.618], [-2.428, 1.843, 6.478], [0.164, 3.041, 6.797], [-2.908, 4.89, 7.056], [-0.916, 4.713, 7.119], [-4.874, 5.633, 7.176], [-1.518, 2.239, 8.0], [-2.752, 6.767, 8.139], [0.715, 3.43, 8.873], [-3.309, 4.28, 8.94], [-1.298, 3.95, 9.203], [-4.438, 6.082, 9.178], [-1.737, 7.272, 9.631], [-1.51, 1.04, 9.638], [-5.668, 4.873, 9.895], [-0.72, 5.748, 9.95], [-3.394, 6.539, 10.678], [-1.357, 2.782, 10.856], [-4.022, 3.564, 11.611], [0.923, 4.453, 11.624], [-3.227, 8.278, 11.904], [-3.014, 2.042, 11.915], [-0.327, 3.276, 12.32], [-3.41, 5.37, 12.328], [-1.427, 5.02, 12.628], [0.691, 1.735, 12.668], [-1.994, 2.52, 13.425], [-3.225, 7.113, 13.598], [0.177, 3.726, 14.281], [-3.826, 4.609, 14.386], [-1.848, 4.274, 14.574], [1.241, 2.199, 14.585], [-2.194, 7.538, 15.148], [0.831, 5.451, 15.04], [-0.008, 1.105, 15.424], [-1.175, 5.97, 15.411], [-3.922, 7.006, 16.055], [-3.641, 9.963, 17.276], [-1.514, 8.58, 17.543], [-5.623, 11.454, 17.39], [-2.219, 12.05, 17.372], [-0.083, 10.68, 17.529], [-4.215, 13.551, 17.222], [-3.908, 11.76, 18.996], [-1.901, 10.35, 19.096], [0.237, 8.959, 19.087], [-5.327, 9.654, 19.013], [-3.299, 8.288, 19.09], [-1.197, 6.853, 19.087], [-3.59, 10.007, 20.742], [-1.542, 8.616, 20.742], [-5.639, 11.397, 20.742], [-2.174, 12.093, 20.742], [-0.125, 10.702, 20.742], [-4.222, 13.484, 20.742], [-3.906, 11.745, 22.475], [-1.858, 10.354, 22.475], [0.191, 8.964, 22.475], [-5.323, 9.659, 22.475], [-3.274, 8.268, 22.475], [-1.226, 6.877, 22.475]]}, "structure_relaxed_by_DFT": {"cell_angstrom": [[2.833, 4.172, 0.0], [-6.145, 4.172, 0.0], [0.0, 0.0, 27.975]], "elements": ["O", "O", "O", "Mg", "Ti", "Ti", "Mg", "O", "O", "O", "O", "O", "O", "Mg", "Ti", "Ti", "Mg", "O", "O", "O", "O", "O", "O", "Mg", "Ti", "Ti", "Mg", "O", "O", "O", "O", "O", "O", "Mg", "Ti", "Ti", "Mg", "O", "O", "O", "Ni", "Ni", "Ni", "Ni", "Ni", "Ni", "Ni", "Ni", "Ni", "Ni", "Ni", "Ni", "Ni", "Ni", "Ni", "Ni", "Ni", "Ni", "Ni", "Ni", "Ni", "Ni", "Ni", "Ni"], "positions_angstrom": [[-0.934, 2.451, 5.5], [-3.63, 3.218, 6.184], [1.459, 4.124, 6.15], [-5.586, 3.898, 6.618], [-2.428, 1.843, 6.478], [0.164, 3.041, 6.797], [-2.908, 4.89, 7.056], [-0.916, 4.713, 7.119], [-4.874, 5.633, 7.176], [-1.518, 2.239, 8.0], [-2.752, 6.767, 8.139], [0.715, 3.43, 8.873], [-3.309, 4.28, 8.94], [-1.298, 3.95, 9.203], [-4.438, 6.082, 9.178], [-1.737, 7.272, 9.631], [-1.51, 1.04, 9.638], [-5.668, 4.873, 9.895], [-0.72, 5.748, 9.95], [-3.394, 6.539, 10.678], [-1.357, 2.782, 10.856], [-4.02, 3.568, 11.594], [0.924, 4.454, 11.608], [-3.23, 8.282, 11.905], [-3.005, 2.046, 11.921], [-0.318, 3.276, 12.322], [-3.404, 5.367, 12.328], [-1.422, 5.026, 12.619], [0.69, 1.734, 12.643], [-1.988, 2.523, 13.421], [-3.226, 7.112, 13.566], [0.189, 3.731, 14.267], [-3.811, 4.61, 14.35], [-1.835, 4.294, 14.574], [1.254, 2.2, 14.576], [-2.189, 7.548, 15.103], [0.841, 5.455, 15.036], [0.018, 1.081, 15.392], [-1.17, 5.995, 15.389], [-3.907, 6.986, 16.024], [-3.649, 9.965, 17.296], [-1.503, 8.564, 17.552], [-5.597, 11.449, 17.435], [-2.221, 12.058, 17.386], [-0.073, 10.671, 17.534], [-4.188, 13.523, 17.254], [-3.895, 11.74, 19.047], [-1.888, 10.341, 19.113], [0.246, 8.961, 19.121], [-5.308, 9.638, 19.055], [-3.288, 8.275, 19.104], [-1.185, 6.864, 19.111], [-3.579, 9.998, 20.806], [-1.53, 8.608, 20.806], [-5.627, 11.389, 20.806], [-2.162, 12.085, 20.806], [-0.114, 10.694, 20.806], [-4.211, 13.476, 20.806], [-3.895, 11.737, 22.539], [-1.846, 10.346, 22.539], [0.202, 8.956, 22.539], [-5.311, 9.651, 22.539], [-3.263, 8.26, 22.539], [-1.214, 6.869, 22.539]]}, "run_times": ["search of a film's placings with PET-MAD (64 atoms): 59 s on 16 vCPUs (AMD EPYC).", "r²SCAN+rVV10 relaxation of a slab, 5 runs (24 to 64 atoms): 29 to 356 s each on 16 vCPUs (AMD EPYC).", "r²SCAN+rVV10 levels of a slab (64 atoms): 165 s on 16 vCPUs (AMD EPYC)."]}